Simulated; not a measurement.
{"formula": "SnNb(PO4)3", "space_group": "R3c", "property": "elastic stiffness", "method": {"name": "r²SCAN, from the stresses under small strains with the atoms relaxed, at 0 K", "program": "dft", "known_error": "In our tests of r²SCAN on semiconductors and insulators without moments, the bulk modulus was typically 6% from the measured one (167 crystals), and the shear modulus 4%, mostly too high (57)."}, "notes": ["The values leave out spin–orbit coupling.", "The remaining notes are on the crystal's structure and ground state.", "In a wide-gap oxide of Ti, V, Nb, Ta, Mo or W, the gap in r²SCAN is typically 0 to 15% below the measured edge of absorption, by our tests."], "caution": "Some of these results are doubtful; see the notes after them.", "structure": {"cell": {"a": 8.679, "c": 22.461}, "sites": [["Sn", "6a", 0, 0, -0.0006], ["Nb", "6a", 0, 0, 0.2125], ["P", "18b", 0.0028, 0.2862, 0.1044], ["O", "18b", 0.0368, 0.2013, 0.7609], ["O", "18b", 0.0392, 0.209, 0.0493], ["O", "18b", 0.1575, 0.4716, 0.1132], ["O", "18b", 0.1666, 0.4689, 0.8259]], "relaxed_in": "r²SCAN", "starting_structure": "a calculated one from the Materials Project"}, "values": {"bulk_modulus_GPa": null, "shear_modulus_GPa": null, "young_modulus_GPa": null, "poisson_ratio": null, "elastically_stable": null, "elastic_constants_GPa": null, "density_g_per_cm3": 3.38}, "ground_state": {"method": "r²SCAN", "program": "dft", "energy_above_hull_meV_per_atom": 0, "magnetic_order": "none"}, "notes_on_the_results": {"notes": ["A strain of about 1% moves atoms by up to 0.16 Å, too far for the stresses to be taken as linear in it, so there are no reliable elastic constants. The crystal is very soft along that motion, or unstable. Atoms of the site O2, counting that element's sites in the structure's order, move furthest, one of them roughly along [02−1], under the strain ε₁ = −1% (x along a and y in the plane of a and b).", "A linear fit to the stresses all the same gives, in GPa, C₁₁ = 202, C₁₂ = 78.9, C₁₃ = 78.0, C₃₃ = 73.6, C₄₄ = 52.3, C₁₄ = −19.3 (atoms relaxed under strains of about 1%, x along a and y in the plane of a and b). Hill's mean of those gives a bulk modulus of 89.3 GPa and a shear modulus of 41.0 GPa. These numbers may be far off, and don't count as results."]}, "run_times": {"this_property": ["r²SCAN relaxation in a fixed cell for the elastic constants, 4 runs (34 atoms, 50 k-points): from 46 s (6 steps) to 78 s (11 steps) on 16 vCPUs (AMD EPYC), summing to 4.3 min."]}}